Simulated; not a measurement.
{"series": "on bare Cu(111): SiH₂Cl₂ loses one Cl after another, the first as it arrives from the gas", "what_changes": "the number of ligands already lost", "about": "These values are gathered from the members' own records, and the series may have further members that aren't given here. A pair of members is compared in the methods that have both. The methods disagree on it if two put it in opposite orders, each by more than any stated margin, and it's otherwise too close to tell if one is within that margin. Signs are counted likewise. A percentage is null where the mean size is within the margin. Agreement between methods doesn't show that they're right.", "quantities": [{"quantity": "the barrier from the lowest earlier minimum on the surface to the saddle, in eV", "methods_and_checks": [{"for": ["0"], "about": "Plane-wave PAW DFT on slabs in the DFT code, with no zero-point terms. A learned potential proposed the structures, r²SCAN+rVV10 converged them, and any other method is a single point on those. This sort of step missed our check against measurements. Against 10 barriers from the gas to the dissociation of H₂, CH₄ and NH₃ on elemental metals, derived from experiments, r²SCAN+rVV10 was off by 0.34 eV on average (55% of their mean size), and too low in 9. Of 24 differences over 0.3 eV between those cases, r²SCAN+rVV10 had the right sign in 24, and was off by 0.26 eV (35%) on average. Most of the references are for a rigid face, where ours relaxes. That of H₂ on Ru is on the way in from the gas, where ours is a later saddle. No precursor was checked. RPBE has no dispersion term, so can put a state that dispersion binds, as it does a large adsorbed molecule, far too high. The methods' agreement is therefore also counted without it."}, {"for": ["1"], "about": "Plane-wave PAW DFT on slabs in the DFT code, with no zero-point terms. A learned potential proposed the structures, r²SCAN+rVV10 converged them, and any other method is a single point on those. This sort of step hasn't been checked against measurements. Where 17 of our saddles' energies from the gas were set against experiments, mostly for small molecules on silicon and metals, r²SCAN+rVV10 was off by 0.38 eV on average (70% of their mean size), and too low in 16. On the same structures the error was 0.30 eV (55%) in rev-vdW-DF2, 0.28 eV (51%) in RPBE. RPBE has no dispersion term, so can put a state that dispersion binds, as it does a large adsorbed molecule, far too high. The methods' agreement is therefore also counted without it."}], "members": [{"member": "0", "r²SCAN+rVV10": 0.45, "rev-vdW-DF2": 0.45, "RPBE": 0.54}, {"member": "1", "r²SCAN+rVV10": 0.29, "rev-vdW-DF2": 0.35, "RPBE": 0.53}], "agreement": {"margin": 0.03, "all methods but RPBE": {"on_each_member's_sign": {"agree": 2, "disagree": 0}, "on_each_pair's_order": {"agree": 1, "disagree": 0}}, "all methods": {"on_each_member's_sign": {"agree": 2, "disagree": 0}, "on_each_pair's_order": {"agree": 0, "disagree": 0, "too_close_to_tell": 1}}, "rev-vdW-DF2 against r²SCAN+rVV10": {"on_each_member's_sign": {"agree": 2, "disagree": 0}, "on_each_pair's_order": {"agree": 1, "disagree": 0}, "mean_difference": 0.03, "mean_absolute_difference_as_percent_of_the_mean_size": 8.1, "mean_absolute_difference_in_changes_between_members_as_percent_of_their_mean_size": 37.5}, "RPBE against r²SCAN+rVV10": {"on_each_member's_sign": {"agree": 2, "disagree": 0}, "on_each_pair's_order": {"agree": 0, "disagree": 0, "too_close_to_tell": 1}, "mean_difference": 0.165, "mean_absolute_difference_as_percent_of_the_mean_size": 44.6, "mean_absolute_difference_in_changes_between_members_as_percent_of_their_mean_size": 93.7}}}, {"quantity": "the largest rise on the whole way from the reactants to the products, any desorption included, in eV", "methods_and_checks": [{"for": ["0"], "about": "Plane-wave PAW DFT on slabs in the DFT code, with no zero-point terms. A learned potential proposed the structures, r²SCAN+rVV10 converged them, and any other method is a single point on those. This sort of step missed our check against measurements. Against 10 barriers from the gas to the dissociation of H₂, CH₄ and NH₃ on elemental metals, derived from experiments, r²SCAN+rVV10 was off by 0.34 eV on average (55% of their mean size), and too low in 9. Of 24 differences over 0.3 eV between those cases, r²SCAN+rVV10 had the right sign in 24, and was off by 0.26 eV (35%) on average. Most of the references are for a rigid face, where ours relaxes. That of H₂ on Ru is on the way in from the gas, where ours is a later saddle. No precursor was checked. RPBE has no dispersion term, so can put a state that dispersion binds, as it does a large adsorbed molecule, far too high. The methods' agreement is therefore also counted without it."}, {"for": ["1"], "about": "Plane-wave PAW DFT on slabs in the DFT code, with no zero-point terms. A learned potential proposed the structures, r²SCAN+rVV10 converged them, and any other method is a single point on those. This sort of step hasn't been checked against measurements. Where 17 of our saddles' energies from the gas were set against experiments, mostly for small molecules on silicon and metals, r²SCAN+rVV10 was off by 0.38 eV on average (70% of their mean size), and too low in 16. On the same structures the error was 0.30 eV (55%) in rev-vdW-DF2, 0.28 eV (51%) in RPBE. RPBE has no dispersion term, so can put a state that dispersion binds, as it does a large adsorbed molecule, far too high. The methods' agreement is therefore also counted without it."}], "members": [{"member": "0", "r²SCAN+rVV10": 0.45, "rev-vdW-DF2": 0.45, "RPBE": 1.12}, {"member": "1", "r²SCAN+rVV10": 0.29, "rev-vdW-DF2": 0.35, "RPBE": 0.53}], "agreement": {"margin": 0.03, "all methods but RPBE": {"on_each_member's_sign": {"agree": 2, "disagree": 0}, "on_each_pair's_order": {"agree": 1, "disagree": 0}}, "all methods": {"on_each_member's_sign": {"agree": 2, "disagree": 0}, "on_each_pair's_order": {"agree": 1, "disagree": 0}}, "rev-vdW-DF2 against r²SCAN+rVV10": {"on_each_member's_sign": {"agree": 2, "disagree": 0}, "on_each_pair's_order": {"agree": 1, "disagree": 0}, "mean_difference": 0.03, "mean_absolute_difference_as_percent_of_the_mean_size": 8.1, "mean_absolute_difference_in_changes_between_members_as_percent_of_their_mean_size": 37.5}, "RPBE against r²SCAN+rVV10": {"on_each_member's_sign": {"agree": 2, "disagree": 0}, "on_each_pair's_order": {"agree": 1, "disagree": 0}, "mean_difference": 0.455, "mean_absolute_difference_as_percent_of_the_mean_size": 123.0, "mean_absolute_difference_in_changes_between_members_as_percent_of_their_mean_size": 268.8}}}, {"quantity": "the reaction energy, in eV", "methods_and_checks": [{"for": ["0"], "about": "Plane-wave PAW DFT on slabs in the DFT code, with no zero-point terms. A learned potential proposed the structures, r²SCAN+rVV10 converged them, and any other method is a single point on those. This sort of step missed our check against measurements. Against 10 barriers from the gas to the dissociation of H₂, CH₄ and NH₃ on elemental metals, derived from experiments, r²SCAN+rVV10 was off by 0.34 eV on average (55% of their mean size), and too low in 9. Of 24 differences over 0.3 eV between those cases, r²SCAN+rVV10 had the right sign in 24, and was off by 0.26 eV (35%) on average. Most of the references are for a rigid face, where ours relaxes. That of H₂ on Ru is on the way in from the gas, where ours is a later saddle. No precursor was checked. RPBE has no dispersion term, so can put a state that dispersion binds, as it does a large adsorbed molecule, far too high. The methods' agreement is therefore also counted without it."}, {"for": ["1"], "about": "Plane-wave PAW DFT on slabs in the DFT code, with no zero-point terms. A learned potential proposed the structures, r²SCAN+rVV10 converged them, and any other method is a single point on those. This sort of step hasn't been checked against measurements. Where 17 of our saddles' energies from the gas were set against experiments, mostly for small molecules on silicon and metals, r²SCAN+rVV10 was off by 0.38 eV on average (70% of their mean size), and too low in 16. On the same structures the error was 0.30 eV (55%) in rev-vdW-DF2, 0.28 eV (51%) in RPBE. RPBE has no dispersion term, so can put a state that dispersion binds, as it does a large adsorbed molecule, far too high. The methods' agreement is therefore also counted without it."}], "members": [{"member": "0", "r²SCAN+rVV10": -1.33, "rev-vdW-DF2": -0.8, "RPBE": 0.33}, {"member": "1", "r²SCAN+rVV10": 0.0, "rev-vdW-DF2": 0.17, "RPBE": 0.38}], "agreement": {"margin": 0.03, "all methods but RPBE": {"on_each_member's_sign": {"agree": 1, "disagree": 0, "too_close_to_tell": 1}, "on_each_pair's_order": {"agree": 1, "disagree": 0}}, "all methods": {"on_each_member's_sign": {"agree": 0, "disagree": 1, "too_close_to_tell": 1}, "on_each_pair's_order": {"agree": 1, "disagree": 0}}, "rev-vdW-DF2 against r²SCAN+rVV10": {"on_each_member's_sign": {"agree": 1, "disagree": 0, "too_close_to_tell": 1}, "on_each_pair's_order": {"agree": 1, "disagree": 0}, "mean_difference": 0.35, "mean_absolute_difference_as_percent_of_the_mean_size": 52.6, "mean_absolute_difference_in_changes_between_members_as_percent_of_their_mean_size": 27.1}, "RPBE against r²SCAN+rVV10": {"on_each_member's_sign": {"agree": 0, "disagree": 1, "too_close_to_tell": 1}, "on_each_pair's_order": {"agree": 1, "disagree": 0}, "mean_difference": 1.02, "mean_absolute_difference_as_percent_of_the_mean_size": 153.4, "mean_absolute_difference_in_changes_between_members_as_percent_of_their_mean_size": 96.2}}}]}